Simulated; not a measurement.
{"formula": "La2Ge", "space_group": "Pnma", "property": "orbital make-up of the electronic states", "method": {"name": "r²SCAN, with Löwdin's projections of the states", "program": "our DFT code", "known_error": "In our tests on 61 crystals, our DFT code and VASP agreed within 0.05 eV on a centre and 1 point on a share nine times in ten, but another choice of orbitals often changes a share by 10 to 60% of itself, and typically moves a centre by 0.1 eV, or by 0.3 for an early metal's d and 0.7 for a metal's p."}, "notes": ["Our DFT code projects the states on free atoms' orbitals, made orthogonal by Löwdin's method, and our own script averages over energy, so counts and shares are approximate.", "A shell's centre is the mean energy of the middle 80% of its filled states, over all its element's atoms, and its marks are the means around their 10% and 90% points. Its count includes its share of the bonds, so a formally empty shell has one too.", "Energies are from the Fermi level, and states are counted down to −12 eV, or −17 for La 5d, Ge 4s and Ge 4p. A shell may have gaps between its marks, so its centre is a mean and needn't be a level. Weight in a distant band can pull a mark far out, and the centre too.", "Densities of states are of both spins, and are converged to about 5%, except beside narrow peaks and in dips. Those at the Fermi level are averaged over about 0.1 eV, so beside a steep edge they take in its tail.", "The rest of the states lies in shells that aren't named, such as most elements' outer s, or in no orbital, as between the atoms. Most metals' empty p shells aren't projected on, so their neighbours' counts and shares take in part of that weight.", "The d shell of La is wide enough to take in part of the neighbours' states, so its weight in the filled states and at the Fermi level can be too high.", "The f shell of La is empty in the free atom, so its count is mixed in from other states, and its weight in the filled states and at the Fermi level depends much on the projection.", "The remaining notes are on the crystal's structure and ground state.", "r²SCAN can give a metal moments that are too large, or that the real one lacks, and can choose the wrong order."], "caution": "The crystal's structure or ground state is in some doubt; see the notes after the results.", "values": {"filled_shells": {"La 5d": {"electrons_per_atom": 2.1, "centre_eV": -1.28, "lower_mark_eV": -4.9, "upper_mark_eV": -0.2}, "La 4f": {"electrons_per_atom": 0.1, "centre_eV": -1.01, "lower_mark_eV": -3.3, "upper_mark_eV": -0.2}, "Ge 4s": {"electrons_per_atom": 1.3, "centre_eV": -7.69, "lower_mark_eV": -8.0, "upper_mark_eV": -7.2}, "Ge 4p": {"electrons_per_atom": 2.9, "centre_eV": -1.56, "lower_mark_eV": -2.5, "upper_mark_eV": -0.7}}, "states_at_the_fermi_level_per_eV_per_atom": 0.67, "mean_states_per_eV_per_atom_in_ranges_from_the_fermi_level": {"−1.5 to 0 eV": 1.04, "−0.3 to 0 eV": 0.78, "0 to 0.3 eV": 0.77, "0 to 1.5 eV": 0.98}, "shares_at_the_fermi_level_percent": {"La 5d": 76, "Ge 4p": 8, "La 4f": 6, "the rest": 9}, "states_at_the_fermi_level_per_eV_per_atom_of_its_element": {"La 5d": 0.76, "La 4f": 0.065, "Ge 4s": 0.008, "Ge 4p": 0.16}}, "structure": {"cell": {"a": 8.279, "b": 4.219, "c": 10.836}, "sites": [["La", "4c", 0.0513, 0.25, 0.1871], ["La", "4c", 0.3172, 0.25, 0.9601], ["Ge", "4c", 0.1555, 0.25, 0.6767]], "relaxed_in": "r²SCAN", "starting_structure": "a calculated one from the Alexandria database"}, "ground_state": {"method": "r²SCAN", "program": "our DFT code", "energy_above_hull_meV_per_atom": 34, "magnetic_order": "ferromagnetic", "kind_of_order_is_decided_in_this_method": false}, "notes_on_the_results": {"notes": ["Within 1.5 eV of the Fermi level the density of states, per eV and atom and averaged over about 0.1 eV, is highest (1.89) at the upper end of that range. Within 1.5 eV of the Fermi level it is lowest (0.48) at +0.40 eV.", "The remaining notes are on the crystal's structure and ground state.", "The magnetic order is undecided, since a rougher run with opposed spins, which are slight within the atomic spheres, ended near or below parallel spins and wasn't followed up."]}, "run_times": {"this_property": ["Our DFT code, r²SCAN single point with density of states, 2 runs (12 atoms, 180 k-points, 768-point k-mesh for the density of states, spin-polarised): 2.0 to 4.2 min each on 16 vCPUs."]}}